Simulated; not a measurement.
{"reaction": "V(NMe2)4 + H2O → V(NMe2)3(OH) + HNMe2", "what": "Exchange of NMe2 in tetrakis(dimethylamido)vanadium with H2O, in the gas", "ligands": {"NMe2": "dimethylamido", "OH": "hydroxo"}, "about": "Each species is calculated as one uncharged molecule in vacuum, in its lowest form found, whatever its form in a real solid, liquid or vapour. Molecules are chosen to fill series, and some have never been made.", "series": ["Exchange of NMe2 in M(NMe2)4 with H2O, in the gas", "Exchange of X in VX4 with H2O, in the gas", "Exchange of NMe2 in V(NMe2)4 with a co-reactant, in the gas"], "method": {"program": "The DFT code, in Gaussian basis sets, with all electrons and scalar relativity (X2C).", "structures": "Shapes, conformers and spins were searched with the learned potential OrbMol-v2. The lowest few of each spin were then relaxed in PBE0-D3(BJ), which also gave the harmonic vibrations. That used x2c-TZVPPall on C and H, and the energies' basis on other atoms.", "energies": "Single points on those structures, each with a search for lower electronic states, in x2c-TZVPPall (quadruple zeta from K on) with added diffuse functions, and with no counterpoise correction. Open shells are unrestricted, and so is a singlet where that lowers it. Each species has the spin that is lowest in ωB97M-V, which is the main method. ωB97M(2) is a double hybrid. Its second-order term can fail badly for a partly filled d shell, above all in the first row.", "thermal_terms": "An ideal gas at 1 bar, of rigid rotors with PBE0-D3(BJ)'s unscaled harmonic vibrations. The entropy of modes under about 100 cm⁻¹ is damped by Grimme's formula. Only one conformer counts, so entropies and free energies of floppy molecules are rough. All the methods share these terms, and the spin–orbit shift.", "charges_and_bond_orders": "Intrinsic charges and spin populations come from the DFT code's own form of intrinsic atomic orbitals, and bond orders are Wiberg–Mayer indices in similar orbitals.", "spin_orbit_coupling": "Only degenerate radicals' first-order lowering is counted, from their PBE0 orbitals, or for a free atom from the DFT code's built-in PBE atom."}, "check_against_measurements": "This reaction counts as unchecked, as the check had too few cases like it. On 30 measured exchange enthalpies (nearly all the mean, per ligand, of replacing all of a centre's halides, methyls or hydrides with HF or water), ωB97M-V is off by a mean of 5 kJ/mol (11%), and passes the marks that were set beforehand.", "check_of_the_search": "Of 139 random reactions that were searched again, with 2.5 times the effort and other random starts, 0 of 263 species and 2 of 32 saddles came out over 4 kJ/mol lower. The largest fall in a barrier was 41 kJ/mol (13%). The reaction enthalpies moved by a mean of 0.1 kJ/mol (0.04%). That leaves out 1 whose repeat hadn't ended.", "products_less_reactants": {"enthalpy_at_298_K_kJ_per_mol": {"ωB97M-V": -28.3, "PBE0-D3(BJ)": -24.4, "r²SCAN-D4": -28.1, "ωB97M(2)": -22.6}, "agreement": "The 4 values agree on its sign. They span 6 kJ/mol, or 20% of ωB97M-V's.", "its_parts_kJ_per_mol": {"ωB97M-V electronic energy": -31.4, "spin–orbit shift": 0.0, "PBE0-D3(BJ) zero-point energy": 7.2, "heating to 298 K": -4.1}, "PBE0-D3(BJ)_entropy_at_298_K_J_per_mol_K": 44, "ωB97M-V_Gibbs_energy_at_1_bar_kJ_per_mol": {"298 K": -41, "500 K": -51, "700 K": -61}, "D3(BJ)_dispersion's_part_of_PBE0's_value_kJ_per_mol": 14.7}, "barrier": {"path": "One step, in the reactant's spin, in which one molecule of the co-reactant binds to the centre, and passes a hydrogen to the leaving ligand's donor atom. No other mechanism was searched, and one may be faster. Any complex of the two reactants isn't calculated here. Where a Lewis acid meets a base such as NH3 or H2O, the barrier from their complex can be higher by 100 kJ/mol or more.", "search": "It's the lowest found in 40 tries with the learned potential OrbMol-v2, refined in PBE0-D3(BJ). Only the potential's own saddle, which lies close by, was followed downhill to both sides.", "check_against_measurements": "This kind of step is unchecked, as the check had no such case. A check on 9 measured activation energies (of β-hydride elimination from alkyls of B, Al and Ga, and of the decay of SiH4, Si2H6 and GeH4) missed its marks, as only 5 gave a saddle in PBE0. With ωB97M-V added for such saddles, 9 of the same cases give one, and ωB97M-V is off by a mean of 10 kJ/mol (6.3%), and most on Si2H6, whose saddle lies under its products. Its changes between like molecules are 83% off, and too few are clear for a verdict.", "from_the_separate_reactants_to_the_saddle_without_tunnelling": {"enthalpy_at_298_K_kJ_per_mol": {"ωB97M-V": 17.0, "PBE0-D3(BJ)": 15.2, "r²SCAN-D4": 6.8, "ωB97M(2)": 10.9}, "agreement": "The 4 values agree on its sign. They span 10 kJ/mol, or 60% of ωB97M-V's.", "its_parts_kJ_per_mol": {"ωB97M-V electronic energy": 21.3, "spin–orbit shift": 0.0, "PBE0-D3(BJ) zero-point energy": 2.2, "heating to 298 K": -6.5}, "PBE0-D3(BJ)_entropy_at_298_K_J_per_mol_K": -152, "ωB97M-V_Gibbs_energy_at_1_bar_kJ_per_mol": {"298 K": 62, "500 K": 92, "700 K": 122}, "D3(BJ)_dispersion's_part_of_PBE0's_value_kJ_per_mol": -14.3}, "saddle_in_PBE0-D3(BJ)": {"imaginary_wavenumber_cm⁻¹": 647, "breaking": [{"bond": "O–H", "length_Å": 1.147, "order": 0.47}, {"bond": "V–N", "length_Å": 2.07, "order": 0.49}], "forming": [{"bond": "N–H", "length_Å": 1.346, "order": 0.38}, {"bond": "V–O", "length_Å": 2.253, "order": 0.23}], "moving_hydrogen's_intrinsic_charge_e": 0.33, "centre's_intrinsic_charge_e": 1.32, "atoms_Å": "V 0.000 0.000 0.000; C 1.813 2.080 0.748; N 0.431 1.680 0.664; C -0.438 2.720 1.140; H 2.101 2.308 1.784; H 2.005 2.985 0.155; H 2.466 1.288 0.380; H -1.481 2.421 1.081; H -0.314 3.645 0.557; H -0.217 2.977 2.187; C 1.301 -2.385 1.070; N 0.824 -1.042 1.294; C 1.114 -0.614 2.641; H 1.024 -2.736 0.081; H 0.864 -3.080 1.800; H 2.393 -2.436 1.183; H 2.193 -0.650 2.847; H 0.760 0.400 2.814; H 0.627 -1.276 3.371; C 0.878 1.457 -2.406; N 0.746 0.207 -1.700; C 1.299 -0.879 -2.468; H 0.335 1.430 -3.361; H 0.480 2.280 -1.816; H 1.930 1.675 -2.644; H 0.756 -1.026 -3.415; H 1.266 -1.813 -1.910; H 2.347 -0.679 -2.731; C -2.818 0.878 -0.714; N -2.061 0.049 0.195; C -2.657 -0.020 1.509; H -2.375 0.845 -1.713; H -2.856 1.933 -0.406; H -3.857 0.530 -0.796; H -2.102 -0.722 2.134; H -3.697 -0.369 1.451; H -2.671 0.950 2.025; O -0.984 -1.882 -0.751; H -1.767 -1.142 -0.360; H -1.066 -1.946 -1.703"}}, "rates": {"method": "Transition-state theory for this one path, with no tunnelling or recrossing, for a free precursor molecule in 100 Pa of the co-reactant. It's capped where the step or its reverse would outrun the collisions of hard spheres 5 Å across. Where the two bind by over about 90 kJ/mol, most of the precursor can be held as their complex, and reacts more slowly than this. It's the forward rate alone, in the high-pressure limit, so a small molecule at a reactor's pressure can be far slower, and a surface far faster. The rates aren't checked against measurements, and an error of 10 kJ/mol changes one 8-fold at 300 °C. The methods share their entropies, whose error can be tenfold too, and isn't in the spread.", "200 °C": {"log10_of_the_rate_per_s": {"ωB97M-V": 0.3, "PBE0-D3(BJ)": 0.5, "r²SCAN-D4": 1.4, "ωB97M(2)": 0.9}, "spread_across_methods_in_powers_of_ten": 1.1, "in_ωB97M-V": {"set_by": "the saddle", "ΔH_kJ_per_mol": 17, "log10_of_the_prefactor_of_exp(−ΔH/RT)_per_s": 2.1}}, "300 °C": {"log10_of_the_rate_per_s": {"ωB97M-V": 0.7, "PBE0-D3(BJ)": 0.9, "r²SCAN-D4": 1.6, "ωB97M(2)": 1.3}, "spread_across_methods_in_powers_of_ten": 0.9, "in_ωB97M-V": {"set_by": "the saddle", "ΔH_kJ_per_mol": 17, "log10_of_the_prefactor_of_exp(−ΔH/RT)_per_s": 2.3}}, "400 °C": {"log10_of_the_rate_per_s": {"ωB97M-V": 1.0, "PBE0-D3(BJ)": 1.2, "r²SCAN-D4": 1.8, "ωB97M(2)": 1.5}, "spread_across_methods_in_powers_of_ten": 0.8, "in_ωB97M-V": {"set_by": "the saddle", "ΔH_kJ_per_mol": 18, "log10_of_the_prefactor_of_exp(−ΔH/RT)_per_s": 2.4}}}, "species": [{"species": "V(NMe2)4", "name": "tetrakis(dimethylamido)vanadium", "formula": "C8H24N4V", "spin": "doublet", "⟨S²⟩_in_ωB97M-V": 0.766, "starts_relaxed": {"by the learned potential": 32, "by DFT, until clearly higher": 1}, "in_PBE0-D3(BJ)": {"bonds_to_the_centre": [{"ligand": "NMe2", "count": 4, "distances_Å": {"V–N": 1.858}, "bond_order": 0.93, "relaxed_force_constant_N_per_m": 320, "ligand's_intrinsic_charge_e": -0.32}], "angles_degrees": {"N–V–N": [109, 111]}, "centre's_charge_e": {"intrinsic": 1.29, "Bader": 1.95}, "centre's_intrinsic_spin_population": 1.18, "dipole_moment_D": 0.01, "highest_filled_level_eV": -5.72, "orbital_gap_eV": 5.02, "zero_point_energy_kJ_per_mol": 858.9, "entropy_at_298_K_J_per_mol_K": 589, "strongest_harmonic_infrared_bands_[cm⁻¹,km/mol]": [[604, 185], [990, 321], [998, 235], [2970, 964], [3004, 381]], "atoms_Å": "V 0.000 0.000 0.000; C 1.621 2.334 0.573; N 0.350 1.675 0.724; C -0.426 2.230 1.804; H 2.220 2.288 1.495; H 1.490 3.397 0.326; H 2.202 1.872 -0.227; H -1.367 1.691 1.919; H -0.661 3.288 1.620; H 0.112 2.180 2.763; C 0.068 -1.813 2.261; N 0.716 -1.347 1.061; C 2.109 -1.711 1.020; H -0.976 -1.498 2.282; H 0.556 -1.427 3.168; H 0.091 -2.911 2.324; H 2.233 -2.804 1.022; H 2.581 -1.321 0.117; H 2.661 -1.322 1.887; C 0.768 1.012 -2.608; N 0.774 -0.095 -1.687; C 1.033 -1.349 -2.346; H 0.024 0.878 -3.407; H 0.539 1.944 -2.089; H 1.747 1.128 -3.095; H 0.298 -1.557 -3.138; H 0.999 -2.174 -1.632; H 2.026 -1.352 -2.819; C -2.737 0.824 -0.493; N -1.841 -0.234 -0.104; C -2.447 -1.534 -0.233; H -2.243 1.794 -0.417; H -3.627 0.847 0.151; H -3.090 0.705 -1.528; H -1.738 -2.318 0.036; H -2.791 -1.727 -1.260; H -3.323 -1.630 0.424"}}, {"species": "H2O", "name": "water", "formula": "H2O", "smiles": "O", "spin": "singlet"}, {"species": "V(NMe2)3(OH)", "name": "tris(dimethylamido)(hydroxo)vanadium", "formula": "C6H19N3OV", "spin": "doublet", "⟨S²⟩_in_ωB97M-V": 0.764, "starts_relaxed": {"by the learned potential": 32, "by DFT, until clearly higher": 2}, "in_PBE0-D3(BJ)": {"bonds_to_the_centre": [{"ligand": "NMe2", "count": 2, "distances_Å": {"V–N": 1.843}, "bond_order": 1.0, "relaxed_force_constant_N_per_m": 338, "ligand's_intrinsic_charge_e": -0.28}, {"ligand": "NMe2", "count": 1, "distances_Å": {"V–N": 1.853}, "bond_order": 0.94, "relaxed_force_constant_N_per_m": 327, "ligand's_intrinsic_charge_e": -0.31}, {"ligand": "OH", "count": 1, "distances_Å": {"V–O": 1.81}, "bond_order": 0.86, "relaxed_force_constant_N_per_m": 336, "ligand's_intrinsic_charge_e": -0.46}], "angles_degrees": {"N–V–N": [107, 110], "N–V–O": [109, 111, 112]}, "centre's_charge_e": {"intrinsic": 1.35, "Bader": 2.0}, "centre's_intrinsic_spin_population": 1.14, "dipole_moment_D": 1.45, "highest_filled_level_eV": -5.68, "orbital_gap_eV": 4.76, "zero_point_energy_kJ_per_mol": 679.8, "entropy_at_298_K_J_per_mol_K": 550, "strongest_harmonic_infrared_bands_[cm⁻¹,km/mol]": [[654, 202], [708, 117], [993, 379], [2975, 619], [3012, 244]], "atoms_Å": "V 0.000 0.000 0.000; C 1.929 1.999 0.752; N 0.635 1.413 0.998; C 0.098 1.791 2.281; H 2.315 1.684 -0.218; H 1.871 3.097 0.758; H 2.659 1.707 1.520; H 0.779 1.517 3.100; H -0.859 1.300 2.460; H -0.058 2.878 2.341; C -2.574 -1.237 -0.151; N -1.840 -0.051 0.215; C -2.693 1.103 0.334; H -1.901 -2.089 -0.267; H -3.123 -1.107 -1.095; H -3.312 -1.499 0.620; H -3.435 0.968 1.133; H -2.108 1.994 0.562; H -3.249 1.294 -0.596; C 0.349 1.621 -2.403; N 0.426 0.333 -1.766; C 0.495 -0.757 -2.707; H -0.531 1.703 -3.057; H 1.235 1.805 -3.027; H 0.290 2.415 -1.657; H 0.553 -1.712 -2.183; H -0.376 -0.780 -3.378; H 1.391 -0.672 -3.337; O 0.759 -1.563 0.505; H 0.527 -1.980 1.336"}}, {"species": "HNMe2", "name": "dimethylamine", "formula": "C2H7N", "smiles": "CNC", "spin": "singlet"}], "run_times": ["search over shapes, conformers and spins, with the learned potential OrbMol-v2, 4 runs (3 to 37 atoms): 13 to 265 s each on 4 vCPUs (AMD EPYC).", "PBE0-D3(BJ) relaxations and vibrations, in the DFT code, 2 runs (30 to 37 atoms): 437 to 821 s each on 16 vCPUs (AMD EPYC).", "single points in four functionals, with PBE0's charges and bond orders, in the DFT code, 3 runs (30 to 40 atoms): 242 to 354 s each on 16 vCPUs (AMD EPYC).", "PBE0-D3(BJ) relaxations and vibrations, in the DFT code, 2 runs (3 to 10 atoms): 7 to 17 s each on 4 vCPUs (AMD EPYC).", "single points in four functionals, with PBE0's charges and bond orders, in the DFT code, 2 runs (3 to 10 atoms): 13 to 28 s each on 4 vCPUs (AMD EPYC).", "search for the saddle point, with the learned potential OrbMol-v2 (40 atoms): 2,278 s on 4 vCPUs (AMD EPYC).", "PBE0-D3(BJ) saddle search and vibrations, in the DFT code (40 atoms): 669 s on 16 vCPUs (AMD EPYC)."]}